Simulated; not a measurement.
{"formula": "Zr3CSb", "space_group": "Cmcm", "property": "Mössbauer parameters", "of": {"nucleus": "121Sb"}, "method": {"name": "r²SCAN", "program": "dft", "known_error": "In our tests its isomer shifts missed 16 measured ones by 0.5 mm/s on average, and its quadrupole couplings missed 83 measured ones of various elements, three of them Sb's, by 10% in the median."}, "notes": ["The parameters are for atoms at rest. Velocities are for the γ ray of 37.13 keV. The coupling is eQVzz, for the ground level's tabulated quadrupole moment Q of −543 mb (Stone, IAEA, INDC(NDS)-0833, 2021).", "The isomer shift is against InSb, from the density at the nucleus by a straight line that is fitted to the measured shifts of 16 sites. In our tests that line put InSb itself at +0.47 mm/s, and not at zero. How well it ranks similar crystals hasn't been tested.", "Spin–orbit coupling is left out, which can move the gradients at and beside Sb. In our tests it moved some heavy elements' by next to nothing, and Bi's in Bi₂Se₃ by over half."], "structure": {"cell": {"a": 3.588, "b": 11.62, "c": 9.018}, "sites": [["Zr", "4c", 0, 0.0484, 0.25], ["Zr", "8f", 0, 0.3752, 0.0477], ["C", "4a", 0, 0, 0], ["Sb", "4c", 0, 0.7477, 0.25]], "relaxed_in": "r²SCAN", "starting_structure": "a calculated one, made by putting other elements into a structure from the Materials Project or the Crystallography Open Database and relaxing it with the learned potential PET-OMat"}, "values": {"sites": {"Sb": {"isomer_shift_mm_per_s": 1.99, "quadrupole_coupling_mm_per_s": -2.4, "Vzz_1e21_V_per_m2": 5.47, "asymmetry": 0.46, "Vzz_axis": "along b"}}}, "ground_state": {"method": "r²SCAN", "program": "dft", "energy_above_hull_meV_per_atom": 0, "magnetic_order": "none"}, "notes_on_the_results": {"notes": ["By Löwdin's projections, Sb's valence shell holds 1.48 s and 3.76 p electrons, of which the p orbital along the axis of Vzz holds 1.22 electrons, and the two across it 1.27 each on average. These counts move charge from anions to cations, so they compare only between sites with like neighbours, and to about 0.03 electron. In our tests an imbalance of under 0.2 electron followed the gradient poorly. In a few test crystals an s electron was worth about −19 mm/s of shift, and a p electron +1."]}, "run_times": {"this_property": ["r²SCAN single point with electric field gradients, 2 runs (10 atoms): 12 s (960 k-points) and 24 s (2,304 k-points) on 16 vCPUs (AMD EPYC).", "r²SCAN single point (10 atoms, 576 k-points): 48 s on 4 vCPUs (AMD EPYC).", "Together these used 13 vCPU-minutes."]}}